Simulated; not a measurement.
{"formula": "YMg2Al9", "space_group": "R-3m", "property": "optical response and colour of a metal", "method": {"name": "r²SCAN", "program": "dft", "known_error": "In our tests on 21 metals, its reflectance near 633 nm missed the measured one by 4 percentage points in the median, but by 19 to 28 in copper, TiN and AuAl₂, and in an earlier test by 38 in VN."}, "notes": ["The spectrum is that of independent particles, without local fields or spin–orbit coupling. The free electrons' damping isn't calculated, but taken as 0.1 eV. The transitions between bands are smeared by 0.1 eV, and their lifetimes, which would smooth peaks and dips, are left out.", "A reflectance is a flat surface's at normal incidence, and the colour is that of its mirror reflection in daylight. They and ε are means over polarisations. The film is free-standing and has that mean ε, and the sunlight is AM1.5G. The sphere is far smaller than the wavelength, and a value for a range is a mean over photon energy. The dip is the lowest clear local minimum from 390 to 750 nm, and its place is only rough.", "The lowest plasmon is taken as the first energy at which ε₁ rises through zero with an ε₂ under 2, or under 5 if that zero is sharp. The strongest peak of energy loss can lie far higher. Over 8 eV ε₁ often grazes zero, so the plasmon can be many eV wide, and another zero could have counted. Its energy hasn't been tested against measurement."], "values": {"unscreened_plasma_energy_of_free_electrons_eV": 6.0, "least_unscreened_plasma_energy_over_polarisations_eV": 5.89, "polarisation_of_plasmon_and_onset": "none, as they are those of the mean ε", "lowest_plasmon_eV": 14.49, "interband_onset_eV": null, "reflectance_percent": {"450 nm": 77, "550 nm": 77, "633 nm": 74, "650 nm": 75}, "permittivity_at_633_nm": {"ε1": -21, "ε2": 31}, "dip_in_reflectance": {"wavelength_nm": 610, "reflectance_percent": 74}, "interband_ε2": {"0.5 eV": 142, "0.75 eV": 116, "1 eV": 74, "1.25 eV": 49, "1.5 eV": 37, "2 eV": 31, "3 eV": 14, "5 eV": 3.1}, "plasmonic_quality_−ε1/ε2_at_633_nm": 0.69, "colour_CIELAB": {"L*": 90, "a*": -1, "b*": -1, "C*": 1}, "sunlight_absorbed_by_an_opaque_piece_percent": 21, "daylight_through_a_10_nm_film_percent": 11, "width_of_hyperbolic_range_eV": 0.0, "absorption_of_a_small_sphere_in_water_um2_per_um3": {"400 to 700 nm": 7.1, "700 to 1350 nm": 2.2}, "mean_interband_ε2_from_800_to_2500_nm": 80}, "structure": {"cell": {"a": 5.442, "c": 26.123}, "sites": [["Y", "3a", 0, 0, 0], ["Mg", "6c", 0, 0, 0.1446], ["Al", "3b", 0, 0, 0.5], ["Al", "6c", 0, 0, 0.3346], ["Al", "18h", 0.1646, 0.8354, 0.2496]], "relaxed_in": "r²SCAN", "starting_structure": "a calculated one from the Alexandria database"}, "ground_state": {"method": "r²SCAN", "program": "dft", "energy_above_hull_meV_per_atom": 42, "magnetic_order": "none"}, "notes_on_the_results": {"notes": ["The free electrons' plasma energy is 6.00 eV (5.9 across c and 6.2 along c). With the transitions between bands, the lowest plasmon lies at 14.49 eV, where the mean ε₁ rises through zero and ε₂, with the free electrons' part, is 0.06.", "The mean ε₂ of the transitions between bands is already over 1 at 0.3 eV, the lowest energy that is looked at, so no onset is given. A clear window, in which it stays under 1 just above the plasmon, is looked for only where the plasmon lies under 5 eV.", "At 633 nm, depending on the polarisation, it reflects 72% across c and 79% along c, a contrast of 7 points.", "The absorption of a small sphere of it in water has no strong, clear peak between 0.5 and 5 eV, but rises to 68 μm² per μm³ by 5 eV. The sphere's plasmon needs ε₁ near −3.5 and a small ε₂."]}, "run_times": {"this_property": ["r²SCAN single point with independent-particle optics (12 atoms, 256 k-points, 103 bands, k·p interpolation between the k-points): 64 s on 4 vCPUs (AMD EPYC)."]}}